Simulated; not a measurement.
{"formula": "Al2O3", "space_group": "R-3c", "property": "point defect", "of": {"defect": "Gd on Al's site"}, "method": {"name": "HSE06 supercell at one k-point, with the atoms relaxed from where r²SCAN left them after a search in PBEsol, and corrected for its size, with r²SCAN's changes of energy in a larger supercell of 190 atoms, with the 4f electrons of Gd held in the core, as many as Gd³⁺ has", "program": "VASP 6.6.1, with our DFT code for the band gap and the permittivities, and pydefect 0.10.1 for the correction", "known_error": "This sort of defect wasn't checked systematically, but donors' levels deeper than 0.1 eV were 0.3 eV from measured ones on average, and anion vacancies' 0.5 eV; any level at which the 4f shell of Gd gains or loses an electron is missing, and so is any charge that needs one; it binds localised holes less deeply than our study in r²SCAN, by up to 2 eV in the widest gaps; those tests had no larger supercell and no relaxation in the hybrid."}, "notes": ["Charges from +2 to −2 were calculated, in a supercell of 80 atoms whose images lie 9.5 Å apart. There, at one mean-value k-point, away from Γ, VASP relaxed 26 defect structures with PBEsol, and then, with r²SCAN, the best at each charge that the defect held. A relaxation stops, often at its first step in the second functional, once it is predicted to gain under 4 meV more in the first or 8 meV in the second, and that gain is counted. One that runs out of steps may have up to 50 meV left. The size correction (after Kumagai and Oba) uses a static permittivity of 9.3 to 11.3 by axis.", "An electron that might trap itself beside it wasn't sought.", "The remaining notes are on the crystal's structure and ground state.", "The gap in r²SCAN is typically 20 to 30% too narrow, by our tests."], "caution": "Some of these results are doubtful; see the notes after them.", "structure": {"cell": {"a": 4.759, "c": 12.995}, "sites": [["Al", "12c", 0, 0, 0.1481], ["O", "18e", 0.3064, 0, 0.25]], "relaxed_in": "r²SCAN", "starting_structure": "a measured one from the Crystallography Open Database"}, "values": {"stable_charges": null, "transition_levels": null}, "ground_state": {"method": "r²SCAN", "program": "our DFT code", "energy_above_hull_meV_per_atom": 0, "magnetic_order": "none"}, "notes_on_the_results": {"notes": ["VASP then relaxed the perfect cell and six of the defect's structures in HSE06, on the same lattice. The perfect cell's atoms hardly moved. The valence-band top is the perfect cell's highest level, moved by r²SCAN's step from its k-point to the true top, and the gap of 8.1 eV is HSE06's by our DFT code.", "With r²SCAN, VASP also relaxed the states that are stable or nearly so in a larger supercell, of 190 atoms whose images lie 12.7 Å apart, and corrected them likewise. That changed their energies by +0.10 eV at +1 and −0.11 eV at 0. HSE06 wasn't run in that cell, and its energies at those charges are given the same changes. A still larger cell might move a level by up to as much again, either way.", "Its levels in HSE06 aren't settled, since the study in r²SCAN, with self-interaction taken out, traps a hole on it, and the hybrid binds it less than that study does, and by under 0.6 eV if at all, starting from a structure from that study.", "Counting from the valence-band top, the study from r²SCAN's energies, in the same gap, has (+1/0) at 1.27 eV. That study's energy at a charge of +1 isn't plain r²SCAN's, whose self-interaction tends to spread a carrier. The trapped hole's energy is taken from its orbital, as calculated in the same structure without that carrier.", "These further numbers aren't settled. By HSE06's own states, at +2, +1, 0, −1 and −2, (+1/0) lies 0.47 eV above the valence-band top."]}, "run_times": {"this_property": ["Our DFT code, r²SCAN single point (10 atoms, 100 k-points): 6 s on 4 vCPUs (Intel Xeon).", "Our DFT code, HSE06 single point with band energies (10 atoms, 4×4×4 k-mesh, bands at 1 k-point): 9 s on 16 vCPUs (AMD EPYC).", "Our DFT code, r²SCAN single point with band energies (10 atoms, 6×6×6 k-mesh, bands at 4 k-points): 5 s on 4 vCPUs (Intel Xeon).", "Our DFT code, r²SCAN DFPT Γ-point phonons, permittivity and Born charges with their ground state (10 atoms, 100 k-points, 100-point k-mesh for the density and further k-points of its own for the field's response): 9 s on 16 vCPUs (AMD EPYC).", "pydefect, finite-size charge corrections, 39 runs: 2 to 4 s each on 4 vCPUs, summing to 94 s.", "Its runs, timed or not, include those on the perfect crystal, and the semilocal search for the defect's structures."]}}